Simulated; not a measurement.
{"formula": "CoP3", "space_group": "Im-3", "property": "the elastic constants, and the bulk, shear and Young's moduli", "method": {"name": "small strains, starting from the crystal as relaxed in revTPSS", "program": "VASP 6.6.1", "run_in": "revTPSS", "as_run": ["VASP strained the relaxed crystal, in revTPSS."], "in_general": "The cell is strained slightly along each independent direction, its atoms are relaxed, and the elastic constants are read from the stresses, in the ground state's own method and magnetic order. The moduli are Hill's means for a dense polycrystal at 0 K. They say how a perfect crystal gives at first, and nothing of when it yields or breaks. Our DFT code, VASP or ABINIT gives the forces and stresses, and our own scripts fit the constants to them. Outside our DFT code they also relax the atoms, and they correct VASP's stress for its cutoff."}, "notes": ["VASP strained the relaxed crystal, in revTPSS."], "values": {"bulk_modulus_in_GPa": 159, "shear_modulus_in_GPa": 122, "Young's_modulus_in_GPa": 292}, "structure": {"cell": {"a": 7.654}, "sites": [["Co", "8c", 0.25, 0.25, 0.25], ["P", "24g", 0, 0.1466, 0.348]], "relaxed_in": "revTPSS", "starting_structure": "a measured one from the Crystallography Open Database"}, "notes_on_the_results": {"notes": ["Elastic constants in GPa (atoms relaxed under strains of about 2%): C₁₁ = 337, C₁₂ = 70.1, C₄₄ = 116.", "A polycrystal, by Hill's mean: bulk modulus 159 GPa, shear modulus 122 GPa, Young's modulus 292 GPa, Poisson's ratio 0.19."]}, "run_times": {"this_calculation": ["The learned potential PET-OMat, finite-difference Hessian to precondition DFT's relaxation, 2 runs (16 atoms): 9 to 10 s each on 4 vCPUs (AMD EPYC).", "VASP, revTPSS relaxation in a fixed cell for the elastic constants, 2 runs (16 atoms, 9×9×9 k-mesh, 3 steps): 16 min each on 32 vCPUs (Intel Xeon).", "Together these used 17 vCPU-hours."]}}